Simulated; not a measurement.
{"formula": "Y2PdN2", "space_group": "I4/mmm", "property": "band gap", "method": {"name": "HSE06, without phonons or spin–orbit coupling", "program": "dft", "known_error": "In our tests HSE06 closed several narrow gaps, of up to 0.3 eV, and an optical one of 0.75 eV. A zero can also be false where the real crystal has a lower symmetry."}, "notes": ["The calculation keeps the crystal's symmetry, so it could miss a gap that needs orbitals or charges to order, or atoms to pair."], "caution": "The crystal's structure or ground state is in some doubt; see the notes after the results.", "values": {"band_gap_eV": 0.0}, "structure": {"cell": {"a": 3.432, "c": 12.804}, "sites": [["Y", "4e", 0, 0, 0.3445], ["Pd", "2a", 0, 0, 0], ["N", "4e", 0, 0, 0.1649]], "relaxed_in": "r²SCAN", "starting_structure": "a calculated one from the Alexandria database"}, "ground_state": {"method": "r²SCAN", "program": "dft", "energy_above_hull_meV_per_atom": 8, "band_gap_eV": 0.0, "magnetic_order": "none"}, "notes_on_the_results": {"notes": ["The valence and conduction bands overlap, by at least 0.04 eV.", "The remaining notes are on the crystal's structure and ground state.", "The ground state's bands, in r²SCAN, touch or overlap only slightly, and that functional can close a real gap."]}, "run_times": {"this_property": ["HSE06 single point with band energies (5 atoms, 243 k-points, bands at 8 k-points): 16 s on 16 vCPUs (AMD EPYC).", "HSE06 single point (5 atoms, 243 k-points): 15 s on 16 vCPUs (AMD EPYC).", "Together these used 8.3 vCPU-minutes."]}}